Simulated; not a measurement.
{"fragment": "MoO2(CH3)I", "formula": "MoCH3O2I", "face": "Mo(111)", "about": "Part of a network of reactions for the thermal atomic layer deposition of Mo on itself. The slab was cut from the crystal at rev-vdW-DF2's lattice (a = 3.149 Å), and is 9.7 Å thick, with its lowest 50% of atoms held. In rev-vdW-DF2 its surface energy is 8% above that of the lowest face that was tried, (110). In rev-vdW-DF2's tests of this slab with Cl, CO and an adatom, a finer k-mesh than the energies' moved an energy of adsorption by up to 0.03 eV (1.5%), a wider cell (where the site was the same) by 0.010 eV (0.6%), and more held layers by 0.06 eV (3.7%), where the percentages are of those energies' mean size.", "method": "Plane-wave PAW DFT. rev-vdW-DF2 made the structures and vibrations, from starts that learned potentials proposed, and r²SCAN+rVV10, optB88-vdW and RPBE are single points on those structures. optB88-vdW is close kin to rev-vdW-DF2, so their agreement shows little, and RPBE has no dispersion, so it binds large fragments too weakly. A star marks what is adsorbed. Each fragment is alone in its cell on a clean face, where a film that grows is crowded and rough. Energies are electronic, with no zero-point energy unless they say so. The slab is Mo84, with its lowest 42 atoms held, in a cell of 1.20 nm² by 25 Å, with a dipole correction. Its k-mesh is 2×2 shifted for structures and 3×3 shifted for energies, which are extrapolated from a Gaussian smearing of 0.2 eV. Each energy had a search for lower electronic states. rev-vdW-DF2's also tested for a magnet, and the other methods have spin only where it found one. Free molecules and solids were relaxed in rev-vdW-DF2 too, in cells and meshes of their own, and each method has one cutoff for them and the slab. Atoms count as bonded within 1.22 times the sum of their covalent radii plus 0.1 Å, and hollows of different stacking aren't told apart. Wavenumbers are with the slab held still, so by the reduced mass the stretch of a bond to one of its atoms is too low, by up to about half where that atom is much the lighter.", "search": "The learned potential PET-MAD relaxed 112 starts, which were made by docking it at random sites. It then tried 96 changes to the lowest. Another learned potential relaxed 144 more starts. DFT relaxed 4 of the proposed structures.", "known_errors": ["Against 9 binding energies of H, O and small molecules on Ru, Rh and Ir, derived from measurements, the mean absolute error was 0.33 eV (29% of the mean size) in rev-vdW-DF2, 0.49 (43%) in r²SCAN+rVV10, 0.33 (29%) in optB88-vdW and 0.29 (25%) in RPBE. In rev-vdW-DF2, all of them were too strong. RPBE's error is mostly that of NH₃ and two alkanes, which it binds too weakly or not at all. In rev-vdW-DF2, 7 differences between them of over 0.2 eV (0.61 on average) were 25% off, and 100% had the right sign. So rev-vdW-DF2 missed our pass mark (0.2 eV and 25%, with differences under 50% off and 85% right in sign). Trends between faces are barely tested. No measured case had a halogen, a precursor or a large ligand, or was on Mo or a compound.", "In all 26 whole reactions that were checked against tabulated enthalpies (of metal halides, carbonyls and RuO₄), all four methods put the way from the gaseous precursor to the film too far uphill, by a mean 1.6 to 1.9 eV a molecule (47% to 57% of the mean size). Their spread doesn't show this error, and how it's shared among the steps is unknown.", "A random 75 early fragments were searched again, about three times as hard and from another seed. In rev-vdW-DF2 that found a state over 0.1 eV lower (3% of a mean formation energy) in 6 of them, by at most 0.8 eV. The larger ones among them had had about 50 to 65 starts on PET-MAD, where later ones have 112."], "first_starts_that_became_something_else_on_PET-MAD": {"MoO2(CH3)* + I*": 78, "MoO2* + CH3* + I*": 4, "MoO(CH3)* + I* + O*": 1}, "formation_energy_eV": {"reaction": "Mo(solid) + CH4(g) + HI(g) + 2 H2O(g) → MoO2(CH3)I* + 3 H2(g)", "rev-vdW-DF2": -5.04, "r²SCAN+rVV10": -5.46, "optB88-vdW": -5.16, "RPBE": -3.25, "range": "2.21 eV, 47% of their mean size (0.42 eV without RPBE)", "signs": "agree"}, "in_rev-vdW-DF2": {"bonded": "Mo to 7 Mo; C to 2 Mo; I to 3 Mo; O to 2 Mo; O to 1 Mo", "bonds_to_the_slab_Å": {"Mo1–Mo(s)": [2.61, 2.77, 2.77, 2.99, 3.01, 3.1, 3.21], "C2–Mo(s)": [2.37, 2.47], "I6–Mo(s)": [2.86, 2.88, 3.12], "O7–Mo(s)": [1.98, 2.14], "O8–Mo(s)": [1.86]}, "own_bonds_Å": {"Mo1–C2": 2.34, "C2–H3": 1.13, "C2–H4": 1.12, "C2–H5": 1.12, "Mo1–I6": 3.02, "Mo1–O7": 2.03, "Mo1–O8": 2.0}, "bader_charge_e": -1.98, "bader_charges_e": {"Mo1": 0.98, "C2": -0.54, "H3": -0.03, "H4": 0.02, "H5": 0.01, "I6": -0.38, "O7": -1.06, "O8": -0.98}, "work_function_eV": {"clean": 4.27, "with_it": 4.28}, "d_band_centre_of_the_bonded_atoms_when_clean_eV": -0.16, "largest_move_of_a_slab_atom_Å": 0.24, "wavenumbers_cm-1": "55 73 109 120 136 180 234 247 261 290 353 393 419 437 446 522 550 631 1207 1274 1301 2575 2710 2782", "poses_and_their_eV_above_it_on_the_structures_mesh": [["Mo to 7 Mo; C to 2 Mo; I to 1 Mo; O to 2 Mo (×2)", -0.03], ["Mo to 7 Mo; C to 2 Mo; I to 3 Mo; O to 2 Mo; O to 1 Mo", 0.0], ["Mo to 7 Mo; C to 1 Mo; I to 1 Mo; O to 2 Mo (×2)", 0.22], ["Mo to 7 Mo; C to 1 Mo; I to 3 Mo; O to 2 Mo (×2)", 0.22]], "structure_Å": "Mo1 0.00 0.00 1.09; C2 1.23 -1.89 1.71; H3 0.97 -2.99 1.60; H4 0.67 -1.59 2.63; H5 2.31 -1.90 2.01; I6 2.46 1.46 2.05; O7 -1.94 -0.59 1.23; O8 -0.77 1.68 1.86; Mo(s) -0.06 -0.13 -1.51; Mo(s) -2.57 0.34 -0.59; Mo(s) 0.76 -2.61 -0.61; Mo(s) 1.61 1.79 -0.68; Mo(s) -0.99 2.42 0.17; Mo(s) 2.51 -0.67 0.14; Mo(s) -1.80 -2.19 0.07; Mo(s) 3.33 3.68 0.04"}, "run_times": ["a search for a fragment's poses with the learned potential PET-MAD (92 atoms): 1,221 s on 16 vCPUs (Intel Xeon).", "relaxations with a learned potential, and not DFT (92 atoms): 33 s on one shared H100.", "rev-vdW-DF2 relaxation of a slab, 5 runs (84 to 92 atoms): 71 to 393 s each on 16 vCPUs (AMD EPYC, Intel Xeon).", "rev-vdW-DF2 single point on a slab, with a search for lower electronic states, 4 runs (84 to 92 atoms): 55 to 929 s each on 16 vCPUs (AMD EPYC, Intel Xeon).", "r²SCAN+rVV10 single point on a slab, with a search for lower electronic states, 2 runs (84 to 92 atoms): 183 to 336 s each on 16 vCPUs (AMD EPYC).", "optB88-vdW single point on a slab, with a search for lower electronic states, 2 runs (84 to 92 atoms): 81 to 113 s each on 16 vCPUs (AMD EPYC, Intel Xeon).", "RPBE single point on a slab, with a search for lower electronic states, 2 runs (84 to 92 atoms): 168 to 184 s each on 16 vCPUs (Intel Xeon).", "rev-vdW-DF2 force constants of an adsorbate by finite differences in the DFT code, 2 runs (92 atoms): 468 to 818 s each on 16 vCPUs (AMD EPYC)."]}